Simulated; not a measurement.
{"title": "Diffusion of Au through C49 TiSi₂, by Ti vacancies", "method": "Plane-wave PAW DFT in our DFT code, in a neutral periodic cell of the ideal crystal, of fixed size, at 0 K, with no zero-point energy or spin–orbit coupling. The learned potential PET-OMat-S 1.0 proposed starting structures, and gives none of the values. r²SCAN relaxed them with quicker settings: a 2×2×2 k-mesh, a smearing of 0.2 eV, coarser grids, larger cores for a host's late metals, and plane waves that fade out around 390 eV. r²SCAN's energies are single points at those structures, on a 5×5×5 mesh (interpolated from a coarser one) with that cutoff at 450 eV and a search for lower electronic and magnetic states, and are extrapolated from a smearing of 0.1 eV to none. PBEsol, RPBE and optB86b-vdW gave single points on the coarse mesh, with spin only where r²SCAN has moments and with those structures stretched to each one's own lattice, and take r²SCAN's correction for the mesh.", "search": "The potential found 23 forms and tried 161 paths between them. r²SCAN then made 22 relaxations, screened the saddles that could matter by single points, and made 25 climbing-image elastic bands, from bent starts. No saddle's vibrations were calculated. The search allows one vacancy, within 6.0 Å of the guest, and at most one host atom on a wrong site, so it leaves out clusters of vacancies. This is diffusion through the perfect lattice, while in a real film grain boundaries are often much faster.", "definitions": "The migration barrier is the highest saddle of the lowest path found on which the guest can travel without end, over the defect's lowest form. The pair has to travel as a whole, so the vacancy must also get round the guest, or leave it and come back. A binding energy is positive where the two attract. The activation energies are the highest saddle over the lone guest on its site, with and without the cost of making the vacancy, and hold at low temperature while few guests are paired. But where a vacancy costs less than the binding energy, most guests on these sites are paired in equilibrium, so the one with equilibrium vacancies counts from the pair, and equals the migration barrier. Clusters aren't allowed for. A guest that prefers another sort of site has to pay that difference too. A removed host atom goes to a reservoir at either of two limits. Each is where the host meets that pure element (hexagonal close-packed Ti; diamond-cubic Si) or, if that comes first, where the other element's vacancies cost nothing. Each method has its own limits, which are named as in r²SCAN. These are outer bounds, which ignore antisites, the host's other compounds and any that the guest would form. A relaxation volume is by how much the defect would swell the crystal at a fixed shape (which the bulk modulus also assumes), and directions are on the conventional cell's three axes.", "known_errors": "Against measurements, the main method's activation energies with equilibrium vacancies, taken at a pure element's chemical potential or midway between the two and not at these records' narrower limits, were 51% off on average (2.25 eV, and at worst 101% too high, for Mo in MoSi₂) for 10 cases in TiC, ZrC, NbC, NiAl, MoSi₂, TiSi₂, CoSi₂ and TiN, and 9 were too high. That misses our mark for the values. The other functionals erred alike. The cell's size and the search's limits explain a part. The rest, which wasn't tested, is probably that real samples are off stoichiometry, and diffuse by clusters of defects or along boundaries. So diffusion in a real film may be many decades faster. The barrier wasn't checked apart from the other terms. In tests, a final mesh 1.6 times as dense moved 9 barriers by 0.01 eV on average (0.4% of their size, and 0.03 eV at most), and 21 vacancies' formation energies by 0.03 eV on average (1.4% of their size, and 0.13 eV at most). Cells of twice the size moved 14 barriers by 0.09 eV on average (3.0% of their size, and 0.39 eV at most), and 12 vacancies' formation energies by 0.07 eV on average (2.3% of their size, and 0.29 eV at most). VASP in our DFT code's place moved 7 barriers by 0.01 eV on average (0.3% of their size, and 0.02 eV at most), and 4 vacancies' formation energies by 0.01 eV on average (0.3% of their size, and 0.02 eV at most). The search can miss a lower path or form. Of 53 routes that a test searched again, twice as hard and with other potentials, 4 ended with a saddle or a resting form over 0.1 eV lower, and 2 with one that much higher, by up to 23% of the barrier. Binding energies are less sure in proportion. The denser mesh moved 7 of them by 0.03 eV on average (9% of their size, and 0.06 eV at most), and the larger cells moved 10 by 0.04 eV (10%, and 0.14 eV at most).", "host": {"name": "C49 TiSi₂", "structure": "ZrSi₂ type (C49)", "space_group": "Cmcm (63)", "r²SCAN lattice constants, Å": [3.527, 13.514, 3.565], "r²SCAN bulk modulus, GPa": 139, "supercell": "120 sites, at least 13.2 Å from their images", "formation energy, eV per atom": {"r²SCAN": -0.55, "PBEsol": -0.67, "RPBE": -0.52, "optB86b-vdW": -0.57}, "r²SCAN mean Bader charges, e": {"Ti": 1.25, "Si": -0.62}, "r²SCAN chemical potentials, in eV from the pure elements'": {"Ti-rich (where Si vacancies cost nothing)": {"Ti": -0.25, "Si": -0.71}, "Si-rich": {"Ti": -1.66, "Si": 0.0}}}, "no_result": "The highest saddle of the lowest path wasn't converged in r²SCAN.", "the lowest form, in r²SCAN": {"form": "The guest lies off the sites, 0.95 Å from the nearest. Empty or shared sites: Ti (0.9 Å from the guest), Si (1.7 Å from the guest), Ti (4.1 Å from the guest). An atom of Si (2.4 Å from the guest) lies off the sites, 2.32 Å from an atom of Si.", "guest's nearest atoms' distances, Å": {"Si": [2.41, 2.44, 2.52, 2.57, 2.58, 2.88, 3.09], "Ti": [2.87, 3.05]}, "guest's Bader charge, e": -1.08, "guest's Bader volume, Å³": 20.0, "guest's moment, μB": 0.0, "relaxation volume, Å³": 3.4, "atoms around the guest (x y z from it, Å)": "Si 1.89 0.37 1.45; Si -0.51 -2.11 1.10; Si -2.25 0.63 0.94; Si 1.32 -2.05 -0.81; Si 1.25 2.13 -0.74; Ti -0.47 0.01 2.83; Si 1.17 0.62 -2.56; Ti -0.53 2.84 0.98; Si -2.27 -1.93 -0.82; Ti 3.03 0.00 -0.82; Si -0.52 -1.88 -2.57; Si -2.29 2.20 -0.85; Si -2.19 0.55 -2.54"}, "run_times": ["r²SCAN relaxation of the perfect supercell, in our DFT code (120 atoms): 64 s on 16 vCPUs (AMD EPYC).", "r²SCAN single points at the full cutoff, on the fine mesh with a search for lower electronic states, and on the coarse mesh, in our DFT code, 10 runs (119 to 120 atoms): 28 to 41 s each on one H100.", "single points in PBEsol, RPBE, optB86b-vdW, in our DFT code, 4 runs (119 to 120 atoms): 9 to 51 s each on one H100.", "relaxations of a reference crystal or molecule in each functional, in our DFT code, 8 runs (1 to 8 atoms): 6 to 66 s each on 8 vCPUs (AMD EPYC, Intel Xeon).", "a search for forms and paths with the learned potential PET-OMat-S 1.0, which only proposes structures (119 atoms): 2,785 s on 8 vCPUs (AMD EPYC).", "a stretch of the search for the lowest path, which is many r²SCAN relaxations and elastic bands, in our DFT code (119 atoms): 688 s on one H100.", "a search for single sites' forms with the learned potential PET-OMat-S 1.0, which only proposes structures, 2 runs (119 to 120 atoms): 119 to 320 s each on 4 vCPUs (AMD EPYC).", "r²SCAN relaxations of one site, in our DFT code, 2 runs (119 to 120 atoms): 71 to 164 s each on 8 vCPUs (AMD EPYC, AMD EPYC 9755)."]}